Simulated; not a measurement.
{"material": "amorphous SiO₂/largely crystalline HfO₂ with an oxide layer of 50% Ce and 50% Ge", "family": "dipole layers between amorphous silica and largely crystalline hafnia", "design": {"dopant": "Ge", "codopant": "Ce", "share": 50}, "added_cations_1e14_per_cm2": {"Ce": 3.63, "Ge": 3.63}, "method": "Learned potentials made this structure. NEP89 quenched the two films, and PET-MAD relaxed them, and then, with every mass set to 25 u, melted the middle of the stack at 5000 K, held it at 3200 K for 4.5 ps, cooled it to 1400 K in 9 ps and then to 100 K, and relaxed it. r²SCAN at 500 eV (PAW, Γ point, dipole correction) then relaxed it for up to 12 steps, towards 0.12 eV/Å. Atoms tagged 0 stayed where the potentials put them, and those tagged 2 moved as one body. The undoped stacks' and crystalline oxides' values were calculated beforehand in the DFT code, with the same PAW files. A threshold shift is the vacuum step of a blank, which is the same stack with a layer of HfO₂, less this stack's.", "check_against_measurements": "This method missed its check: for six elements, differences between mean shifts were 0.32 V off, where 0.25 was allowed and predicting no change gives 0.44. That supports a large change's direction, and not its size. The other quantities are unchecked. No measured shift was compared for Ce. No measured shift was compared for Ge.", "limits": "There is no silicon channel, gate metal or fixed charge, and the layer was put at the interface by hand. The potentials have no explicit long-range electrostatics. PET-MAD's energies favour large dipoles more than r²SCAN's do, so it probably exaggerates differences between layers. The slab's free faces can set its gap. The melt's height is fixed by an assumed volume for each oxide, which the added thickness mostly repeats.", "note": "This is one small glass. Its step scatters from glass to glass by 0.6 to 1.2 V, depending on the layer, so only the mean of many is a prediction. A state's shares are as the DFT code divides it among the atoms, and another division would give other shares.", "zero_of_the_shifts": "The blank only adds HfO₂ to HfO₂, which should shift nothing, yet its vacuum step lies 0.26 ± 0.05 V from that of the stack with no layer, for an unknown cause. So the zero of these shifts is unsure by about that much, and those from the blank were mostly more negative than the measured ones.", "threshold_shift_of_all_cells_V": {"mean": -0.392, "standard_error": 0.061, "cells": 122, "mean_from_the_stack_with_no_layer": -0.126}, "r2SCAN": {"vacuum_step_hafnia_less_silica_eV": -0.935, "slab_gap_eV": 1.217, "highest_filled_state_shares": {"O": 0.95, "Si": 0.0, "Hf": 0.05, "Ge": 0.0, "Ce": 0.0}, "lowest_empty_state_shares": {"O": 0.04, "Si": 0.0, "Hf": 0.0, "Ge": 0.0, "Ce": 0.95}, "threshold_shift_V": -0.354, "largest_force_left_eV_per_angstrom": 0.102, "dopants": {"Ce": {"effective_coordination_number": 5.19, "oxygen_bond_angstrom": 2.24, "share_of_its_oxygens_on_Si": 0.27, "share_of_its_oxygens_on_Hf": 0.64}, "Ge": {"effective_coordination_number": 3.96, "oxygen_bond_angstrom": 1.753, "share_of_its_oxygens_on_Si": 0.31, "share_of_its_oxygens_on_Hf": 0.62}}, "Si_O_Si_bridges": 41, "oxygens_on_one_Si": 14, "O_O_bonds": 0}, "structure_from_the_learned_potentials": {"cell_angstrom": [10.5, 10.5, 29.0], "elements": "O O O Si O Si Si Si Si O O O Si O O Si O O Si O Si O O Si O Si O Si O Si O O O O O Si O O Si O Si O O O O O O Si O O O O O O O Si O Si Si Si Si O Si O O O O O Si O O O O Hf O Hf Hf O O O O O O O O O Hf Hf O O O Hf O Hf O O O O Hf O Hf O O O Hf O Hf Hf O O O O Hf Hf Hf O Hf Hf O Hf O O O Hf Hf Hf O O O Hf O Hf O O O O O O O O Hf O O O O Ge Ge Ce Ce O O O O Ge Ge Ce O O O O O O O O O O O Ce", "tags": "101001111001011111000011000010001111110101010010000100011110101101010100221221221222211121211122222122112111212212211112111122121221112121111222111111111111111111111111", "positions_angstrom": [[3.013, 5.329, 9.901], [8.64, 5.703, 7.376], [2.511, 9.923, 8.969], [5.654, 4.928, 6.567], [6.681, 10.021, 8.676], [6.29, 1.084, 8.926], [0.729, 2.535, 10.775], [3.468, 6.352, 11.061], [1.682, 4.832, 9.093], [6.353, 4.644, 8.013], [8.553, 8.902, 7.258], [1.687, 2.415, 12.068], [1.719, 0.686, 8.358], [9.645, 2.32, 11.109], [9.276, 8.542, 11.637], [10.274, 9.287, 10.519], [5.241, 1.454, 10.131], [0.686, 8.296, 9.638], [2.967, 1.622, 5.788], [2.766, 3.223, 5.477], [8.082, 9.222, 8.756], [2.188, 3.916, 7.846], [7.734, 7.91, 9.703], [5.03, 10.322, 16.722], [8.873, 7.211, 5.229], [7.969, 4.474, 8.223], [9.904, 9.843, 5.217], [2.728, 4.519, 6.431], [8.14, 6.163, 11.753], [0.227, 0.651, 5.758], [0.451, 7.987, 6.599], [4.494, 1.259, 5.295], [8.771, 4.325, 13.605], [9.256, 10.03, 9.512], [8.328, 4.237, 9.768], [2.276, 8.366, 9.196], [1.247, 1.582, 9.584], [5.789, 6.048, 13.841], [8.563, 2.838, 5.835], [7.065, 2.749, 11.644], [8.208, 5.837, 5.806], [7.688, 1.732, 9.401], [2.876, 1.287, 7.382], [2.59, 3.083, 14.711], [8.455, 3.114, 7.449], [5.592, 3.574, 5.701], [4.178, 1.153, 16.893], [9.53, 8.482, 6.045], [0.432, 0.506, 7.374], [6.58, 5.996, 5.758], [1.726, 0.815, 5.096], [1.387, 8.094, 13.513], [4.114, 5.325, 6.692], [0.811, 6.047, 8.385], [7.326, 1.817, 5.42], [7.882, 7.688, 11.312], [0.126, 5.724, 12.292], [5.548, 2.091, 11.61], [5.459, 7.282, 12.85], [1.43, 6.865, 7.133], [8.218, 2.777, 10.51], [1.761, 5.754, 5.982], [9.127, 5.752, 12.98], [0.787, 4.018, 10.124], [8.563, 4.352, 5.15], [5.016, 6.537, 11.428], [5.712, 1.647, 7.534], [3.027, 7.814, 10.504], [5.797, 2.002, 5.963], [6.71, 8.222, 12.307], [2.737, 7.598, 7.763], [9.898, 2.016, 5.454], [8.237, 3.064, 22.09], [9.711, 10.063, 23.475], [7.81, 8.087, 16.479], [9.712, 3.063, 23.475], [1.873, 8.313, 22.372], [6.578, 8.468, 20.165], [0.506, 4.811, 23.843], [2.986, 6.563, 22.087], [2.163, 0.225, 14.084], [5.707, 6.565, 21.893], [8.565, 1.314, 23.904], [3.314, 4.813, 23.901], [8.235, 6.566, 22.091], [7.103, 3.305, 18.088], [8.112, 4.948, 18.426], [2.577, 8.389, 18.121], [0.506, 8.314, 23.846], [0.252, 3.418, 16.091], [5.706, 10.063, 21.894], [5.504, 10.323, 19.861], [1.178, 5.973, 17.72], [0.506, 6.315, 19.657], [0.46, 3.062, 21.887], [5.754, 1.313, 23.85], [2.988, 3.063, 22.087], [8.566, 8.315, 23.904], [4.46, 3.062, 23.477], [3.912, 7.132, 18.717], [7.124, 1.314, 22.379], [3.313, 1.314, 23.9], [1.198, 5.721, 14.951], [4.568, 3.167, 12.27], [7.125, 4.814, 22.377], [1.236, 0.072, 17.859], [5.968, 3.045, 19.714], [2.853, 1.279, 18.492], [0.457, 10.062, 21.888], [6.438, 2.682, 14.719], [0.458, 6.564, 21.888], [8.567, 4.816, 23.903], [7.663, 8.146, 18.485], [7.122, 8.315, 22.38], [1.876, 4.812, 22.372], [4.532, 1.62, 19.577], [2.861, 8.942, 14.697], [8.117, 10.014, 16.11], [6.994, 4.816, 20.297], [4.457, 10.063, 23.478], [1.489, 8.051, 19.804], [6.057, 10.432, 15.418], [1.721, 4.854, 20.305], [5.224, 6.171, 19.779], [1.874, 1.314, 22.371], [9.711, 6.564, 23.475], [8.963, 9.707, 18.18], [5.755, 4.812, 23.848], [3.661, 9.862, 19.0], [4.458, 6.562, 23.478], [5.71, 3.062, 21.893], [1.954, 4.447, 16.485], [4.53, 4.42, 19.487], [4.319, 8.223, 13.54], [3.313, 8.313, 23.899], [6.207, 9.97, 17.856], [0.506, 1.314, 23.843], [6.902, 1.217, 20.269], [9.229, 6.979, 18.754], [1.963, 3.079, 18.082], [0.694, 3.109, 19.803], [2.985, 10.064, 22.088], [8.234, 10.064, 22.091], [5.754, 8.313, 23.852], [8.115, 0.398, 14.158], [6.485, 1.077, 14.084], [1.674, 1.956, 13.773], [4.673, 4.241, 14.217], [10.021, 7.028, 16.124], [9.24, 6.924, 14.11], [1.875, 1.504, 20.257], [9.866, 9.32, 15.431], [10.461, 1.667, 14.028], [1.36, 6.34, 13.329], [10.064, 0.579, 18.101], [10.245, 9.985, 13.473], [9.118, 1.196, 16.687], [4.048, 9.084, 16.41], [3.838, 4.905, 15.971], [5.621, 0.773, 12.624], [9.764, 4.562, 19.491], [2.856, 5.868, 12.529], [9.803, 1.798, 19.257], [8.822, 5.214, 16.549], [0.553, 10.269, 11.51], [6.62, 6.4, 18.333], [1.736, 8.186, 16.238], [8.956, 3.122, 15.351]]}, "structure_after_r2SCAN": {"cell_angstrom": [10.5, 10.5, 29.0], "elements": "O O O Si O Si Si Si Si O O O Si O O Si O O Si O Si O O Si O Si O Si O Si O O O O O Si O O Si O Si O O O O O O Si O O O O O O O Si O Si Si Si Si O Si O O O O O Si O O O O Hf O Hf Hf O O O O O O O O O Hf Hf O O O Hf O Hf O O O O Hf O Hf O O O Hf O Hf Hf O O O O Hf Hf Hf O Hf Hf O Hf O O O Hf Hf Hf O O O Hf O Hf O O O O O O O O Hf O O O O Ge Ge Ce Ce O O O O Ge Ge Ce O O O O O O O O O O O Ce", "tags": "101001111001011111000011000010001111110101010010000100011110101101010100221221221222211121211122222122112111212212211112111122121221112121111222111111111111111111111111", "positions_angstrom": [[3.046, 5.346, 9.871], [8.64, 5.703, 7.376], [2.509, 9.928, 8.972], [5.654, 4.928, 6.567], [6.681, 10.021, 8.676], [6.308, 1.088, 8.918], [0.767, 2.553, 10.762], [3.543, 6.361, 11.02], [1.699, 4.845, 9.088], [6.353, 4.644, 8.013], [8.553, 8.902, 7.258], [1.752, 2.439, 12.036], [1.719, 0.686, 8.358], [9.685, 2.308, 11.09], [9.338, 8.555, 11.632], [10.308, 9.278, 10.488], [5.268, 1.466, 10.125], [0.716, 8.27, 9.63], [2.967, 1.622, 5.788], [2.766, 3.223, 5.477], [8.082, 9.222, 8.756], [2.188, 3.916, 7.846], [7.766, 7.91, 9.706], [5.205, 10.392, 16.671], [8.873, 7.211, 5.229], [7.969, 4.474, 8.223], [9.904, 9.843, 5.217], [2.728, 4.519, 6.431], [8.244, 6.162, 11.723], [0.227, 0.651, 5.758], [0.451, 7.987, 6.599], [4.494, 1.259, 5.295], [8.968, 4.28, 13.494], [9.274, 10.022, 9.502], [8.34, 4.228, 9.764], [2.305, 8.366, 9.191], [1.275, 1.608, 9.568], [5.902, 6.025, 13.792], [8.563, 2.838, 5.835], [7.118, 2.719, 11.639], [8.208, 5.837, 5.806], [7.717, 1.718, 9.389], [2.876, 1.287, 7.382], [2.728, 3.107, 14.667], [8.455, 3.114, 7.449], [5.592, 3.574, 5.701], [4.392, 1.242, 16.864], [9.53, 8.482, 6.045], [0.432, 0.506, 7.374], [6.58, 5.996, 5.758], [1.726, 0.815, 5.096], [1.5, 8.127, 13.487], [4.114, 5.325, 6.692], [0.811, 6.047, 8.385], [7.326, 1.817, 5.42], [7.958, 7.684, 11.307], [0.256, 5.791, 12.212], [5.593, 2.09, 11.599], [5.541, 7.255, 12.814], [1.43, 6.865, 7.133], [8.258, 2.764, 10.492], [1.761, 5.754, 5.982], [9.268, 5.735, 12.914], [0.803, 4.04, 10.124], [8.563, 4.352, 5.15], [5.098, 6.542, 11.376], [5.712, 1.647, 7.534], [3.088, 7.828, 10.485], [5.797, 2.002, 5.963], [6.79, 8.207, 12.303], [2.737, 7.598, 7.763], [9.898, 2.016, 5.454], [8.412, 3.099, 22.031], [9.886, 10.098, 23.416], [7.985, 8.09, 16.423], [9.888, 3.098, 23.416], [2.049, 8.348, 22.313], [6.762, 8.495, 20.103], [0.682, 4.846, 23.784], [3.162, 6.598, 22.028], [2.321, 0.259, 14.032], [5.883, 6.6, 21.834], [8.741, 1.349, 23.844], [3.49, 4.848, 23.842], [8.41, 6.601, 22.032], [7.271, 3.347, 18.021], [8.281, 4.976, 18.39], [2.766, 8.434, 18.076], [0.681, 8.349, 23.787], [0.42, 3.422, 16.088], [5.882, 10.098, 21.835], [5.693, 10.36, 19.81], [1.32, 5.982, 17.651], [0.676, 6.34, 19.613], [0.636, 3.097, 21.828], [5.93, 1.348, 23.791], [3.164, 3.098, 22.028], [8.742, 8.35, 23.845], [4.636, 3.097, 23.418], [4.116, 7.2, 18.668], [7.299, 1.35, 22.32], [3.489, 1.349, 23.841], [1.345, 5.727, 14.899], [4.636, 3.172, 12.276], [7.301, 4.849, 22.318], [1.419, 0.128, 17.752], [6.128, 3.08, 19.659], [3.03, 1.316, 18.463], [0.633, 10.097, 21.829], [6.66, 2.666, 14.651], [0.634, 6.599, 21.829], [8.742, 4.851, 23.844], [7.85, 8.175, 18.432], [7.297, 8.35, 22.321], [2.051, 4.847, 22.313], [4.698, 1.654, 19.556], [2.993, 8.976, 14.665], [8.254, 10.006, 16.031], [7.18, 4.852, 20.234], [4.633, 10.098, 23.419], [1.659, 8.08, 19.713], [6.221, 10.47, 15.357], [1.891, 4.886, 20.24], [5.424, 6.227, 19.724], [2.05, 1.349, 22.312], [9.886, 6.599, 23.416], [9.163, 9.725, 18.067], [5.931, 4.848, 23.788], [3.847, 9.907, 18.938], [4.634, 6.597, 23.418], [5.885, 3.098, 21.834], [2.11, 4.455, 16.465], [4.718, 4.483, 19.442], [4.417, 8.194, 13.523], [3.488, 8.348, 23.84], [6.388, 10.001, 17.783], [0.681, 1.349, 23.784], [7.077, 1.253, 20.201], [9.419, 7.006, 18.667], [2.162, 3.12, 18.049], [0.861, 3.143, 19.751], [3.161, 10.099, 22.029], [8.41, 10.099, 22.032], [5.929, 8.348, 23.794], [8.256, 0.318, 14.021], [6.663, 1.068, 13.995], [1.807, 1.984, 13.736], [4.836, 4.207, 14.23], [10.201, 7.038, 16.073], [9.378, 6.865, 14.085], [2.029, 1.533, 20.194], [10.013, 9.303, 15.343], [10.605, 1.669, 14.028], [1.477, 6.372, 13.284], [10.242, 0.624, 17.965], [10.397, 10.014, 13.421], [9.262, 1.192, 16.551], [4.191, 9.179, 16.341], [4.008, 4.899, 15.962], [5.677, 0.775, 12.616], [9.93, 4.603, 19.464], [2.961, 5.884, 12.494], [9.976, 1.872, 19.087], [8.984, 5.214, 16.493], [0.627, 10.271, 11.441], [6.811, 6.441, 18.266], [1.893, 8.195, 16.194], [9.103, 3.184, 15.331]]}, "run_times": ["melt and quench of 2 cells with the learned potential PET-MAD, 64 runs (168 atoms): 2,917 to 5,629 s each on 4 vCPUs (AMD EPYC, Intel Xeon).", "r²SCAN relaxation, 128 runs (168 atoms): 474 to 12,619 s each on 16 vCPUs (AMD EPYC, Intel Xeon).", "HSE06 single point, 4 runs (168 atoms): 518 to 1,249 s each on 16 vCPUs (AMD EPYC, Intel Xeon)."]}